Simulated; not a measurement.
{"formula": "CaYNiO4", "space_group": "I4mm", "property": "magnetic ground state among collinear orders", "method": {"name": "r²SCAN+U (U = 2.4 eV on Ni)", "program": "dft", "known_error": "On oxides and halides with a U in our tests, it told rightly whether a magnet has a net moment or is an antiferromagnet in 158 of 184, missed measured ordered moments by 0.3 μB on average, and gave an order to 10 of 11 that really have none. Its competing phases and elements may have used any of our builds. Put on one zero, their energies agreed within 0.13 meV per atom in nine of ten, but about one magnetic run in fifty ended in another state."}, "notes": ["The moments are spins alone, and a site's is that within a sphere whose radius is about 0.4 of its atom's shortest bond.", "A label such as O2 counts that element's sites, in the structure's order.", "The polarisation is averaged over about 0.1 eV."], "caution": "Some of these results are doubtful; see the notes after them.", "structure": {"cell": {"a": 3.702, "c": 11.752}, "sites": [["Ca", "2a", 0, 0, 0], ["Y", "2a", 0, 0, 0.2805], ["Ni", "2a", 0, 0, 0.637], ["O", "2a", 0, 0, 0.4664], ["O", "2a", 0, 0, 0.8092], ["O", "4b", 0, 0.5, 0.1487]], "relaxed_in": "r²SCAN+U (U = 2.4 eV on Ni)", "starting_structure": "a guess, made by putting other elements into a known structure and scaling its cell"}, "values": {"magnetic_order": "ferromagnetic", "kind_of_order_is_decided_in_this_method": false, "net_moment_μB_per_formula_unit": 1.0, "magnetisation_T": 0.14, "site_moments_μB": {"Ni": 1.1, "O2": -0.04, "O3": -0.06}, "spin_polarisation_at_fermi_level_percent": 100, "whole_band_gap_of_the_insulating_spin_eV": 2.51, "list_of_orders": [{"order": "parallel spins", "energy_meV_per_magnetic_atom": 0}, {"order": "spins opposed in none of the Ni–Ni pairs at 3.70 Å and all at 6.43 Å", "energy_meV_per_magnetic_atom": 1.7}, {"order": "spins opposed in 1/4 of the Ni–Ni pairs at 3.70 Å and 3/4 at 6.43 Å", "energy_meV_per_magnetic_atom": 37}, {"order": "spins opposed in half of the Ni–Ni pairs at 3.70 Å and half at 6.43 Å", "energy_meV_per_magnetic_atom": 150}, {"order": "spins opposed in all of the Ni–Ni pairs at 3.70 Å and half at 6.43 Å (0.7 μB on Ni)", "energy_meV_per_magnetic_atom": 296}]}, "ground_state": {"method": "r²SCAN+U", "program": "dft", "energy_above_hull_meV_per_atom": 59}, "notes_on_the_results": {"notes": ["By their coarse meshes of k-points, the list's energies can be several meV off.", "The magnetic order is undecided, since the lowest states are too close to rank with confidence. One of them has opposed spins and no net moment, and the values are for another. The pairs that O bridges at over 140° are Ni–O–Ni at 3.70 Å (172°).", "This is the lowest state found from six collinear starts. The list's distances and energies, per Ni, are from rougher runs with fewer k-points, on the structure relaxed from parallel spins. With the two compared states relaxed and with the full k-points, the best other state lies 2.8 meV per Ni higher. The list leaves out the state without moments, which lies at +480.", "The Ni ions lie on a symmetry axis and, by a rough count from the net moment, may have their d level partly filled, and no run started from a Jahn–Teller distortion that alternates from ion to ion. So r²SCAN+U could have missed a gap that needs such a distortion, or an order of the orbitals or charges.", "The electrons with a U may settle in several states, and this is the lowest that a search found in this cell.", "It is a half-metal, with its gap in the minority spin.", "The crystal comes out as a metal with its U, which suits insulators: a U favours moments, and an order of charges or orbitals that would open a gap can be missed."]}}